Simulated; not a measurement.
{"film": "amorphous In–Ga–Zn oxide (In:Ga:Zn = 3:2:1)", "defect": "one added H", "series": "Added H atoms in amorphous In–Ga–Zn oxide (In:Ga:Zn = 3:2:1), from site to site", "method": "Plane-wave PAW DFT in our DFT code, at the one k-point (¼, ¼, ¼) and at the film's own fixed lattice. r²SCAN found the structures, with the middle of a smooth cutoff at 330 eV in the searches and then at 540 eV. HSE06, DD-PBE0 and HISS are single points at those structures, at 510 eV. DD-PBE0 has 1/ε∞ = 0.267 of exact exchange, by the film's calculated ε∞, and HISS is a double range-separated hybrid. An even number of electrons was relaxed without spin, and then tested for a lower magnetic state in r²SCAN, but in the hybrids only at saddles with a narrow gap. \"HSE06, relaxed\" is no single point, but has each structure converged again in HSE06. At each charge DFT relaxed starting structures about the site, and for a full shell that stayed there a learned potential proposed more. The lowest form at the site was taken, which needn't be the lowest in the cell. Where hops were searched, it then settled, step by step, into any lower minimum that it reaches with its electrons kept, either over less than 0.2 eV or, if that minimum is no hop away, by a way no higher than its lowest hop. Values are for the settled form unless they say otherwise. H was searched throughout one sphere, of radius 3.5 Å about an O, so its forms lie at different places. At +1 it's a hydroxyl. At −1 it was searched as H⁻ on metal, and separately as a hydroxyl beside two electrons that metals trap within 4.2 Å of the H, and a level takes the lower of those in each method unless it says otherwise. That second search mostly began by drawing two metals together as the O between them made way. It had no learned potential, hops or settling, so how fast its form arises is unknown, and charge 0 wasn't started from it. A formation energy has the Fermi level at the conduction edge, counts O from ½O₂ and H from ½H₂ at rest, and has Kumagai and Oba's correction for a charge's images. A level (q/q′) is the Fermi level at which those charges tie. Levels are counted from the same method's conduction edge in the perfect cell, with its atoms at rest, so a negative one is in the gap and a positive one in the band. That edge is at Γ, from a 2×2×2 mesh. Electrons that spread over more than a quarter of the atoms are the band's, and give no value. Atoms' shares and charges, lengths and harmonic wavenumbers are r²SCAN's. A free energy adds the ideal gas and three modes for each atom that comes or goes, and no other change in the film's vibrations or edges. To see whether the glass itself had relaxed, each full shell's form was undone, with any missing O put back in the best of up to 25 holes. A form one hop away wasn't, and may include such a gain. It's the end of one of the lowest few hops, and others may end lower. In, Ga and Zn count as bonded to O within 2.65, 2.35 and 2.5 Å, and to H within 2.45, 2.2 and 2.25. A bond to O is broken or made if it passes that by 0.15 Å on both sides. Coordinates are in Å from the O, the vacant site, the H or the middle of two H.", "film's_making": "The film is modelled by 8 cubic, periodic and stoichiometric cells of 174 atoms, with no surface and no hydrogen of their own. A learned potential cooled each from a melt, at 10 K/ps from 1,900 to 700 K, at no pressure. r²SCAN relaxed the cells to zero pressure, though a cube keeps a shear stress of about 1 GPa, and aged them: it put a vacancy (neutral, and +2) or a proton at each O, or a hydride beside each metal atom, relaxed, undid that and relaxed again, and kept any form that was over 0.04 eV lower with no O–O or metal–metal bond. A wider search can still find lower ones. A sputtered or ALD film isn't made so, and its structure may differ.", "known_errors": "At 34 sites r²SCAN's search was repeated with twice the effort and another seed. Of their 60 forms, 49 kept their energy within 0.05 eV. Seven came out lower, by up to 0.4 eV (about 30% of r²SCAN's gap), and four higher, by up to 0.75. Forms in five compositions were relaxed again in cells eight times as large, in r²SCAN at the lower cutoff and with no new search. Some bare vacancies then gave their electrons to the band, and fell by 0.4 to 1.5 eV (30% of r²SCAN's gap or more), so the small cell can hold forms that a film wouldn't. They were all three neutral ones whose filled level lay within 0.3 eV of the conduction edge, three of 13 from there to 0.7, and seven of nine at +1 within 0.6, but none of 13 deeper forms. With electrons kept at the defect, 39 levels moved by 0.05 eV (root mean square; 4% of that gap), and 81 formation energies by 0.06, but 20 others, in which more than five atoms move over 0.5 Å, by 0.18 (15%). At the same structures, 16 r²SCAN levels differed in VASP by 0.04 eV, and 40 formation energies by 0.07 (root mean squares; 3 and 5% of the gap). From each method's conduction edge, 29 levels lay on average 0.57 eV higher in r²SCAN than in the RPA with G₀W₀'s edge, and 0.40 higher in HSE06 (19 and 14% of G₀W₀'s gap). DD-PBE0's and HISS's differed from the RPA's by 2 and 5% of it (root mean squares), though their gaps are 17% wider. Those tests were made before the hydroxyl was searched at −1. With about twice the starts its energy stayed within 0.05 eV at 17 of 24 sites, fell at six, by up to 0.3 eV (about 25% of r²SCAN's gap), and rose at one, by 0.4. A site then also starts from the whole cell's other minima, which lowered about one in eight, by a median of 0.3 eV and up to 1.2. Others may be missed by as much. In cells eight times as large, 20 forms with two electrons trapped beside one H were relaxed again too. Five of the nine whose filled level lay over r²SCAN's conduction edge or within 0.3 eV of it gave them to the band, but none of 11 deeper ones. With their electrons kept, their levels moved by 0.05 eV (root mean square; 3% of r²SCAN's gap). With the hydroxyl, 13 r²SCAN levels differed in VASP by 0.02 eV (2% of the gap), and 11 lay on average 0.57 eV over the RPA's, HSE06's 0.36 over, DD-PBE0's 0.04 under and HISS's 0.06 over (19, 12, 1 and 2% of G₀W₀'s gap). The correction for images puts its whole charge at the H, which by a model of two point charges lowers its level by about 0.02 eV.", "lab_check": "We found no measured thermodynamic level or formation energy of this defect in an amorphous film, so those and their trends with composition are unchecked. r²SCAN and HSE06 make H a shallow donor in crystalline ZnO, In₂O₃ and β-Ga₂O₃, as H or muonium is observed to be, while DD-PBE0 and HISS put its (+1/−1) level 0.3 eV under β-Ga₂O₃'s conduction edge. In dense amorphous InGaZnO₄ each method makes the lowest H⁺ stabler than the lowest H⁻ up to the conduction edge, in all eight cells, and in HSE06 no neutral atom was stable at any of 58 sites, as measured carriers and muons imply. A hydroxyl beside two trapped electrons, which was searched after that check, is stabler than the cell's lowest H⁺ at the edge in one of them in DD-PBE0 and HISS, and in none in r²SCAN or HSE06. With no bar set, H⁻'s filled level there (at the 50 or so sites where it stood out from the valence band) was on average 27% shallower in HSE06 than a measured state that grows with H but may be OH's, and 3 to 6% deeper in HISS and DD-PBE0. Five of hydrogen's harmonic wavenumbers in crystalline ZnO and In₂O₃ were 5.3% from measured ones in r²SCAN (root mean square, with the stretches' anharmonicity taken out), which just misses our bar of 5%. HSE06's gap of amorphous InGaZnO₄ is 21% under measured ones, and DD-PBE0's and HISS's are 8 to 9% over.", "cell": {"atoms": "In36 Ga24 Zn12 O102", "side_Å": 12.98, "film's_density_g/cm³": 6.15}, "site": "cell 5, site 117, an O that was chosen at random, apart from its cell's others", "cell's_gap_eV": {"r²SCAN": 1.36, "HSE06": 2.47, "DD-PBE0": 3.33, "HISS": 3.4, "HSE06, relaxed": 2.52}, "calculated_static_permittivity_in_the_correction": 14.0, "charges": [{"charge": "+1", "starting_structures": "55, of which 12 went to another place or bonding", "hydrogen_is": "a hydroxyl", "hydrogen": [{"nearest_O_Å": 0.999, "next_O_Å": 1.64, "between_those_O_Å": 2.63, "nearest_O's_metals": "In at 2.10 Å (6 O), In at 2.26 Å (6 O)", "Bader_charge_e": 0.61}], "from_the_chosen_site_Å": 3.06, "film's_change": {"furthest_move": "Ga by 1.27 Å", "move_over_0.5_Å": "2 Ga and 4 O", "bonds_broken": "1 In–O and 4 Ga–O", "bonds_made": "3 Ga–O"}, "atoms_within_3.5_Å_xyz": "H 0.00 0.00 0.00; O 0.74 -0.55 0.37; O -1.37 0.72 -0.51; In 2.00 0.72 1.47; In -2.45 -1.05 0.17; In -0.95 0.27 -2.55; In -0.05 -1.68 2.16; O -1.71 -0.35 2.15; O 1.11 0.64 -2.48; Ga -1.21 1.36 2.18; O 0.44 2.13 1.93; O -1.04 -2.73 0.49; Ga 2.70 -0.59 -1.10; Zn 1.51 2.32 -1.47; O 2.87 1.20 -0.54; O 1.73 -2.03 -1.70; Zn 0.31 -3.03 -0.90; O -2.17 -1.32 -1.95; O -0.05 3.29 -0.76; O 1.26 -0.26 3.16; In -2.13 2.65 -0.79", "H's_wavenumbers_cm⁻¹": [3015, 1127, 1046], "formation_energy_eV": {"r²SCAN": -0.92, "HSE06": -0.65, "DD-PBE0": -0.28, "HISS": -0.2, "HSE06, relaxed": -0.63}, "of_which_the_images'_correction_in_r²SCAN_eV": 0.1}, {"charge": "0", "searched_without": "any start from the hydroxyl beside trapped electrons, which with one electron may be a form too, and the lowest", "starting_structures": "2, of which 2 gave electrons to the conduction band", "no_form": "r²SCAN found none here, and the hybrids weren't tried."}, {"charge": "−1", "searched_as": "H⁻ on metal", "starting_structures": "45, of which 4 went to another place or bonding and 14 gave electrons to the conduction band", "hydrogen_is": "H on metal", "hydrogen": [{"nearest_O_Å": 2.366, "its_metals": "Ga at 1.73 Å (5 O), Ga at 1.92 Å (4 O)", "Bader_charge_e": -0.5}], "from_the_chosen_site_Å": 2.29, "film's_change": {"furthest_move": "O by 0.95 Å", "move_over_0.5_Å": "1 O", "bonds_broken": "1 In–O", "bonds_made": "1 In–O and 1 Ga–O"}, "atoms_within_3.5_Å_xyz": "H 0.00 0.00 0.00; Ga -1.39 -0.24 1.01; Ga 1.03 0.27 -1.59; O 0.73 -1.62 -1.56; O -1.00 1.52 1.72; O -0.10 1.75 -1.84; O -1.89 -1.90 0.29; O -2.63 0.80 -0.38; O -0.44 -0.89 2.64; Ga -1.01 -2.31 -1.30; Ga -1.76 0.97 -2.03; O 2.77 0.56 -1.07; O -1.64 -0.80 -2.52; O 2.12 1.13 2.16; In 0.79 2.69 1.80; Zn -2.27 2.54 0.60", "H's_wavenumbers_cm⁻¹": [1413, 887, 744], "highest_filled_Kohn–Sham_level_with_over_8%_on_H,_where_near_or_over_the_valence_edge_eV": {"r²SCAN": -1.07, "HSE06": -1.98, "DD-PBE0": -2.82, "HISS": -2.81, "HSE06, relaxed": -2.0}, "formation_energy_eV": {"r²SCAN": 1.74, "HSE06": 1.62, "DD-PBE0": 1.25, "HISS": 1.26, "HSE06, relaxed": 1.59}, "of_which_the_images'_correction_in_r²SCAN_eV": 0.1, "to_add_for_a_free_energy_eV": {"for its H, against 0.05 bar of H₂": {"100 °C": 0.3, "250 °C": 0.43}}}, {"charge": "−1", "searched_as": "a hydroxyl beside two trapped electrons", "starting_structures": "97, of which 54 gave electrons to the conduction band, 8 went to another place or bonding and 1 trapped their charge elsewhere in the film", "hydrogen_is": "a hydroxyl", "hydrogen": [{"nearest_O_Å": 0.973, "next_O_Å": 2.31, "between_those_O_Å": 3.18, "nearest_O's_metals": "Ga at 2.10 Å (5 O), In at 2.14 Å (5 O), In at 2.33 Å (6 O)", "Bader_charge_e": 0.6}], "trapped_electrons": {"of_the_highest_filled_level": "In with 3 O has 24% (and gains 0.68 e), In with 4 O has 9% (and gains 0.23 e)", "closest_of_those_metals": "In–In at 2.88 Å, against 4.15 in the perfect film"}, "from_the_chosen_site_Å": 2.56, "film's_change": {"furthest_move": "In by 1.42 Å", "move_over_0.5_Å": "1 In", "bonds_broken": "1 In–O"}, "atoms_within_3.5_Å_xyz": "H 0.00 0.00 0.00; O -0.89 -0.26 0.29; O 1.56 1.69 -0.26; Ga -2.22 0.44 -1.19; O -1.38 2.08 -0.69; In -0.99 -2.14 1.29; In -1.90 1.52 1.42; O 0.27 -2.95 -0.12; O 0.17 -0.48 -2.94; In 1.87 1.42 1.88; O -0.13 2.04 2.27; O 2.78 -1.10 -0.94; O 2.37 -0.62 2.04; O -2.45 -1.19 -1.94; In 0.38 3.36 -0.52; O -0.24 -1.50 3.10; In 1.55 -2.19 -2.20", "H's_wavenumbers_cm⁻¹": [3608, 910, 725], "trapped_electrons'_Kohn–Sham_level_eV": {"r²SCAN": 0.14, "HSE06": -0.24, "DD-PBE0": -0.95, "HISS": -0.54, "HSE06, relaxed": -0.49}, "formation_energy_eV": {"r²SCAN": 0.79, "HSE06": 0.6, "DD-PBE0": 0.27, "HISS": 0.4, "HSE06, relaxed": 0.55}, "of_which_the_images'_correction_in_r²SCAN_eV": 0.09, "relaxed_at_+1,_in_r²SCAN_at_the_lower_cutoff": {"over_the_form_given_at_+1_eV": 0.31, "film's_furthest_atom_from_its_first_place_Å": 0.56}}], "level_(+1/−1)_from_the_conduction_edge_eV": {"r²SCAN": 0.86, "HSE06": 0.63, "DD-PBE0": 0.28, "HISS": 0.3, "HSE06, relaxed": 0.59}, "that_level_with_each_form_at_−1_eV": {"searched as H⁻ on metal": {"r²SCAN": 1.33, "HSE06": 1.14, "DD-PBE0": 0.76, "HISS": 0.73, "HSE06, relaxed": 1.11}, "searched as a hydroxyl beside two trapped electrons": {"r²SCAN": 0.86, "HSE06": 0.63, "DD-PBE0": 0.28, "HISS": 0.3, "HSE06, relaxed": 0.59}}, "stable_charge_at_the_conduction_edge,_before_any_hop": {"r²SCAN": "+1", "HSE06": "+1", "DD-PBE0": "+1", "HISS": "+1", "HSE06, relaxed": "+1"}, "those_methods_agree_on_it": true, "notes": ["At charge +1, it settled further once its search was pooled with another in this cell.", "In the second form at −1, in r²SCAN and HSE06, the highest filled level lies over the conduction edge or within 0.3 eV of it, so in a larger cell the band may take its electrons."], "note_on_the_runs": "A run of rough relaxations has up to four, with the time of all and the steps of the longest.", "run_times": ["rough r²SCAN relaxations of a search, in our DFT code, 60 runs (174 to 175 atoms): 57 to 2,441 s each on 4 vCPUs (AMD EPYC, Intel Xeon).", "relaxations with a learned potential, and not DFT, 2 runs (175 atoms): 8 s each on one shared H100.", "r²SCAN relaxation and single point, in our DFT code, 5 runs (174 to 175 atoms): 168 to 305 s each on 8 vCPUs (AMD EPYC, AMD EPYC 9755).", "single points in HSE06, DD-PBE0, HISS, with the search for lower states, in our DFT code, 4 runs (174 to 175 atoms): 39 to 65 s each on one H100.", "HSE06 relaxation and single point, in our DFT code, 4 runs (174 to 175 atoms): 24 to 25 s each on one H100.", "r²SCAN force constants by finite differences, in our DFT code, 3 runs (175 atoms): 200 to 694 s each on 8 vCPUs (AMD EPYC, AMD EPYC 9755, Intel Xeon).", "the molecule H₂ in each method, in our DFT code (2 atoms): 179 s on 8 vCPUs (AMD EPYC).", "single points in r²SCAN, HSE06, DD-PBE0, HISS, with the search for lower states, in our DFT code (174 atoms): 139 s on one H100.", "single points in HSE06, with the search for lower states, in our DFT code (174 atoms): 41 s on one H100."]}